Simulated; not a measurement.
{"formula": "Mg4PtAu3", "space_group": "P4/mmm", "property": "electric field gradients and quadrupole couplings", "method": {"name": "r²SCAN", "program": "dft", "known_error": "These runs use's own PAW data, which differ from the ground state's."}, "notes": ["The gradients are for atoms at rest. Vzz is the tensor's principal value of largest size. A coupling is the size of eQVzz/h, for the isotope's tabulated quadrupole moment Q (Stone, IAEA, INDC(NDS)-0833, 2021). A site's number counts its element's sites in the structure's order.", "Spin–orbit coupling is left out, which can move the gradients at and beside Pt and Au. In our tests it moved some heavy elements' by next to nothing, and Bi's in Bi₂Se₃ by over half.", "We haven't compared a gradient at Pt with measurement, so the known error doesn't cover it."], "caution": "Some of these results are doubtful; see the notes after them.", "values": {"sites": {"Mg1": {"Vzz_1e21_V_per_m2": 0.17, "asymmetry": 0.0, "isotope": "25Mg", "quadrupole_coupling_size_MHz": 0.82, "highest_NQR_line_MHz": 0.246}, "Mg2": {"Vzz_1e21_V_per_m2": -0.06, "asymmetry": 0.0, "isotope": "25Mg", "quadrupole_coupling_size_MHz": 0.304, "highest_NQR_line_MHz": 0.091}, "Pt": {"Vzz_1e21_V_per_m2": 1.99, "asymmetry": 0.0}, "Au1": {"Vzz_1e21_V_per_m2": 3.68, "asymmetry": 0.0, "Vzz_axis": "along c", "isotope": "197Au", "quadrupole_coupling_size_MHz": 48.6, "highest_NQR_line_MHz": 24.3}, "Au2": {"Vzz_1e21_V_per_m2": -3.48, "asymmetry": 0.0, "Vzz_axis": "along c (towards a neighbouring Pt)", "isotope": "197Au", "quadrupole_coupling_size_MHz": 46.1, "highest_NQR_line_MHz": 23.0}}}, "structure": {"cell": {"a": 3.236, "c": 12.974}, "sites": [["Mg", "2g", 0, 0, 0.1158], ["Mg", "2g", 0, 0, 0.3718], ["Pt", "1c", 0.5, 0.5, 0], ["Au", "1d", 0.5, 0.5, 0.5], ["Au", "2h", 0.5, 0.5, 0.2436]], "relaxed_in": "r²SCAN", "starting_structure": "a calculated one from the Alexandria database"}, "ground_state": {"method": "r²SCAN", "program": "dft", "energy_above_hull_meV_per_atom": 7, "magnetic_order": "none"}, "notes_on_the_results": {"notes": ["At Au2, a coarser mesh of k-points changes the gradient by 7%.", "By Löwdin's projections in the DFT code, Au1's d orbitals hold 9.83 electrons, and dxy + dx²−y² − (dxz + dyz)/2 − dz² is 0.00, with z along the axis of Vzz; Au2's d orbitals hold 9.83 electrons, and dxy + dx²−y² − (dxz + dyz)/2 − dz² is 0.00, with z along the axis of Vzz. These counts move charge from anions to cations, so they compare only between sites with like neighbours, and to about 0.03 electron. A positive imbalance makes Vzz more positive, but uneven p orbitals, which aren't counted, often outweigh it.", "The gradient at Pt is what is left of large parts that cancel.", "The gradient at Au1 and Au2 is less sure than the known error says. Those of linear gold(I) were 11 to 38% too small, and those of square-planar gold(III) up to 1.9 mm/s off, most of all where the measured one is near zero.", "At Mg1, Mg2 and Pt, a coarser mesh of k-points may change the gradient by up to a quarter, or by 0.04 × 10²¹ V/m² where it is small."]}, "run_times": {"this_property": ["r²SCAN single point with electric field gradients (8 atoms, 2,888 k-points): 42 s on 4 vCPUs (Intel Xeon).", "r²SCAN single point with electric field gradients on a coarser k-mesh as a check (8 atoms, 1,350 k-points): 83 s on 4 vCPUs (Intel Xeon).", "r²SCAN single point (8 atoms, 676 k-points): 19 s on 4 vCPUs (AMD EPYC).", "Together these used 9.6 vCPU-minutes."]}}